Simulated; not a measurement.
{"fragment": "cyclo[C(CHC)CCCHCHCH]", "formula": "C8H4", "face": "Ru(0001)", "about": "Part of a network of reactions for the thermal atomic layer deposition of Ru on itself. The slab was cut from the crystal at rev-vdW-DF2's lattice (a = 2.711, c = 4.276 Å), and is 6.4 Å thick, with its lowest 50% of atoms held. In rev-vdW-DF2's tests of this slab with Cl, CO and an adatom, a finer k-mesh than the energies' moved an energy of adsorption by up to 0.01 eV (0.5%), a wider cell (where the site was the same) by 0.01 eV (0.6%), and more held layers by 0.07 eV (3.3%), where the percentages are of those energies' mean size.", "method": "Plane-wave PAW DFT. rev-vdW-DF2 made the structures and vibrations, from starts that learned potentials proposed, and r²SCAN+rVV10, optB88-vdW and RPBE are single points on those structures. optB88-vdW is close kin to rev-vdW-DF2, so their agreement shows little, and RPBE has no dispersion, so it binds large fragments too weakly. A star marks what is adsorbed. Each fragment is alone in its cell on a clean face, where a film that grows is crowded and rough. Energies are electronic, with no zero-point energy unless they say so. The slab is Ru64, with its lowest 32 atoms held, in a cell of 1.02 nm² by 25 Å, with a dipole correction. Its k-mesh is 2×2 shifted for structures and 3×3 shifted for energies, which are extrapolated from a Gaussian smearing of 0.2 eV. Each energy had a search for lower electronic states. rev-vdW-DF2's also tested for a magnet, and the other methods have spin only where it found one. Free molecules and solids were relaxed in rev-vdW-DF2 too, in cells and meshes of their own, and each method has one cutoff for them and the slab. Atoms count as bonded within 1.22 times the sum of their covalent radii plus 0.1 Å, and hollows of different stacking aren't told apart. Wavenumbers are with the slab held still, so by the reduced mass the stretch of a bond to one of its atoms is too low, by up to about half where that atom is much the lighter.", "search": "The learned potential PET-MAD relaxed 112 starts, which were made by docking it at random sites. It then tried 96 changes to the lowest. Another learned potential relaxed 144 more starts. DFT relaxed 4 of the proposed structures.", "known_errors": ["Against 9 binding energies of H, O and small molecules on Ru, Rh and Ir, derived from measurements, the mean absolute error was 0.33 eV (29% of the mean size) in rev-vdW-DF2, 0.49 (43%) in r²SCAN+rVV10, 0.33 (29%) in optB88-vdW and 0.29 (25%) in RPBE. In rev-vdW-DF2, all of them were too strong. RPBE's error is mostly that of NH₃ and two alkanes, which it binds too weakly or not at all. In rev-vdW-DF2, 7 differences between them of over 0.2 eV (0.61 on average) were 25% off, and 100% had the right sign. So rev-vdW-DF2 missed our pass mark (0.2 eV and 25%, with differences under 50% off and 85% right in sign). Trends between faces are barely tested. No measured case had a halogen, a precursor or a large ligand, or was on Mo or a compound.", "A random 75 early fragments were searched again, about three times as hard and from another seed. In rev-vdW-DF2 that found a state over 0.1 eV lower (3% of a mean formation energy) in 6 of them, by at most 0.8 eV. The larger ones among them had had about 50 to 65 starts on PET-MAD, where later ones have 112."], "first_starts_that_became_something_else_on_PET-MAD": {"cyclo[C(CH)CCCHCHCH(C)]*": 2, "cyclo[C(CCH)CCCHCHCH]*": 2, "[C]1[C][CH]2[C][CH][C]1[CH][CH]2*": 1, "[C]1[CH][CH][CH][C]2[CH][C][C]12*": 1, "others": 3}, "formation_energy_eV": {"reaction": "8 CH4(g) → cyclo[C(CHC)CCCHCHCH]* + 14 H2(g)", "rev-vdW-DF2": 7.65, "r²SCAN+rVV10": 8.69, "optB88-vdW": 7.75, "RPBE": 10.15, "range": "2.50 eV, 29% of their mean size (1.04 eV without RPBE)", "signs": "agree"}, "in_rev-vdW-DF2": {"bonded": "C to 3 Ru; C to 1 Ru; C to 2 Ru (×2)", "bonds_to_the_slab_Å": {"C1–Ru(s)": [1.96, 2.04, 2.1], "C2–Ru(s)": [2.35], "C5–Ru(s)": [2.11, 2.14], "C6–Ru(s)": [2.05, 2.45]}, "own_bonds_Å": {"C1–C2": 1.42, "C2–C4": 1.45, "C4–C5": 1.44, "C5–C6": 1.42, "C6–C7": 1.42, "C7–C9": 1.4, "C4–C11": 1.4, "C9–C11": 1.4}, "bader_charge_e": -1.01, "bader_charges_e": {"C1": -0.48, "C2": -0.08, "C4": -0.0, "C5": -0.28, "C6": -0.28, "C7": -0.03, "C9": -0.01, "C11": -0.01}, "work_function_eV": {"clean": 5.3, "with_it": 4.63}, "d_band_centre_of_the_bonded_atoms_when_clean_eV": -1.46, "largest_move_of_a_slab_atom_Å": 0.17, "wavenumbers_cm-1": "62 136 145 222 257 303 315 415 449 476 503 545 630 672 689 730 784 839 852 942 954 1034 1073 1122 1148 1216 1269 1312 1343 1370 1475 1499 3064 3071 3074 3087", "poses_and_their_eV_above_it_on_the_structures_mesh": [["C to 3 Ru; C to 1 Ru; C to 2 Ru (×2)", 0.0], ["C to 3 Ru (×2); C to 1 Ru; C to 2 Ru", 0.2], ["C to 3 Ru (×2); C to 2 Ru", 0.52]], "structure_Å": "C1 0.00 0.00 1.31; C2 -0.27 0.98 2.30; H3 0.50 1.40 2.95; C4 -1.69 1.06 2.62; C5 -2.50 0.34 1.67; C6 -3.91 0.32 1.75; C7 -4.55 0.95 2.85; H8 -5.63 0.90 2.99; C9 -3.75 1.62 3.79; H10 -4.23 2.12 4.64; C11 -2.35 1.70 3.68; H12 -1.78 2.28 4.41; Ru(s) -0.09 1.68 0.06; Ru(s) 1.32 -0.78 0.08; Ru(s) -1.51 -0.75 0.16; Ru(s) -2.81 1.63 -0.01; Ru(s) -4.24 -0.76 0.04"}, "run_times": ["a search for a fragment's poses with the learned potential PET-MAD (76 atoms): 590 s on 16 vCPUs (AMD EPYC).", "relaxations with a learned potential, and not DFT (76 atoms): 27 s on one shared H100.", "rev-vdW-DF2 relaxation of a slab, 5 runs (64 to 76 atoms): 29 to 197 s each on 16 vCPUs (AMD EPYC).", "rev-vdW-DF2 single point on a slab, with a search for lower electronic states, 3 runs (64 to 76 atoms): 18 to 319 s each on 16 vCPUs (AMD EPYC).", "r²SCAN+rVV10 single point on a slab, with a search for lower electronic states, 2 runs (64 to 76 atoms): 115 to 136 s each on 16 vCPUs (AMD EPYC).", "optB88-vdW single point on a slab, with a search for lower electronic states, 2 runs (64 to 76 atoms): 35 to 46 s each on 16 vCPUs (AMD EPYC).", "RPBE single point on a slab, with a search for lower electronic states, 2 runs (64 to 76 atoms): 31 to 42 s each on 16 vCPUs (AMD EPYC).", "rev-vdW-DF2 force constants of an adsorbate by finite differences in the DFT code, 2 runs (76 atoms): 464 to 596 s each on 16 vCPUs (AMD EPYC)."]}